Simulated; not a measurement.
{"formula": "BaS", "space_group": "Fm-3m", "property": "point defect", "of": {"defect": "K on Ba's site"}, "method": {"name": "DD-RSH-CAM supercell at one k-point, with the atoms held where r²SCAN+rVV10 left them after a search in PBEsol, and corrected for its size", "program": "VASP 6.6.1, with our DFT code for the band gap and the permittivities, and pydefect 0.10.1 for the correction", "known_error": "Four deep acceptors' levels were 0.4 to 1.2 eV deeper than measured."}, "notes": ["Charges from +3 to −1 were calculated, in a supercell of 54 atoms whose images lie 13.6 Å apart. There, at one mean-value k-point, away from Γ, VASP relaxed 15 defect structures with PBEsol, and then, with r²SCAN+rVV10, the best at each charge that the defect held. A relaxation stops, often at its first step in the second functional, once it is predicted to gain under 4 meV more in the first or 8 meV in the second, and that gain is counted. One that runs out of steps may have up to 50 meV left. The size correction (after Kumagai and Oba) uses a static permittivity of 12.7.", "This K has no valence electron left to give once the defect's charge is −1, so at +1 the further holes are on the host's atoms. Only the nearest neighbours are listed, so longer bonds may be left out.", "The remaining notes are on the crystal's structure and ground state.", "The gap in r²SCAN+rVV10 is typically 20 to 30% too narrow, by our tests."], "caution": "Some of these results are doubtful; see the notes after them.", "structure": {"cell": {"a": 6.392}, "sites": [["Ba", "4a", 0, 0, 0], ["S", "4b", 0.5, 0.5, 0.5]], "relaxed_in": "r²SCAN+rVV10", "starting_structure": "a measured one from the Crystallography Open Database"}, "values": {"host_band_gap_eV": 3.89, "stable_charges": [1, -1], "further_charges_may_be_stable": true, "transition_levels": [{"charges": "+1/-1", "above_valence_band_eV": 0.81, "below_conduction_band_eV": 3.08}]}, "ground_state": {"method": "r²SCAN+rVV10", "program": "our DFT code", "energy_above_hull_meV_per_atom": 0, "magnetic_order": "none"}, "notes_on_the_results": {"notes": ["VASP then ran DD-RSH-CAM on three of the defect's structures and on the perfect cell, with the atoms held. Those are the states that were stable in r²SCAN or might become so, and the hybrid hasn't tested any other charge. The valence-band top is the perfect cell's highest level, moved by r²SCAN's step from its k-point to the true top, and the gap of 3.9 eV is DD-RSH-CAM's by our DFT code. DD-RSH-CAM's share of exact exchange falls from 100% at short range to 23% at long range, which is the inverse of the crystal's electronic permittivity, and is half way between at 0.4 Å.", "As the Fermi level rises through the gap, the defect's charge goes from +1 to −1. (+1/−1) lies 0.81 eV above the valence-band top and 3.08 eV below the conduction-band bottom. It takes more than one electron at once (negative U), and there the charge 0 lies 0.28 eV higher.", "Counting from the valence-band top, the study from r²SCAN+rVV10's energies, in HSE06's gap of 3.1 eV, has (0/−1) at 0.48 eV. That puts (0/−1) 2.64 eV below HSE06's conduction-band bottom. That study's energy at a charge of 0 isn't plain r²SCAN's, whose self-interaction tends to spread a carrier. The trapped hole's energy is taken from its orbital, as calculated in the same structure without that carrier.", "At a charge of −1, it has 6 S at 3.26 Å, where Ba had 6 S at 3.20 Å. At a charge of +1, it has 6 S at 2.97 to 3.32 Å, where Ba had 6 S at 3.20 Å, and lies 0.6 Å off the site, and 2 S atoms have moved 1.2 Å towards the defect's site, and two S have formed a bond of 2.14 Å.", "With self-interaction taken out, the study in r²SCAN traps a hole 0.48 eV from the valence-band top, at a charge of 0. Methods can differ by half an eV or more on such a carrier, even on one structure.", "No starting structure put a second hole into the first one's distortion, so a state with two may lie lower than any here, which would deepen its level or add one."]}, "run_times": {"this_property": ["Our DFT code, r²SCAN DFPT permittivity and Born charges with their ground state (2 atoms, 6×6×6 k-mesh, further k-points of its own for the field's response): 8 s on 4 vCPUs (AMD EPYC).", "Our DFT code, RPA@r²SCAN dielectric matrix at one q-point with its ground state (2 atoms, 2×2×2 k-mesh, 586 empty bands, 150 eV screening cutoff): 8 s on 4 vCPUs (Intel Xeon).", "Our DFT code, DD-RSH-CAM single point (2 atoms, 5×5×5 k-mesh): 6 s on 16 vCPUs (Intel Xeon).", "Our DFT code, DD-RSH-CAM's screened stand-in single point with band energies (2 atoms, 5×5×5 k-mesh, bands at 2 k-points): 10 s on 16 vCPUs (Intel Xeon).", "Our DFT code, r²SCAN single point, 2 runs (2 atoms): 4 s (5×5×5 k-mesh) and 4 s (8×8×8 k-mesh) on 4 vCPUs (AMD EPYC).", "Our DFT code, r²SCAN single point with band energies, 3 runs (2 atoms, 5×5×5 k-mesh): from 3 s (bands at 6 k-points) to 5 s (bands at 47 k-points) on 4 vCPUs (AMD EPYC), summing to 12 s.", "Our DFT code, HSE06 single point with band energies (2 atoms, 5×5×5 k-mesh, bands at 2 k-points): 10 s on 16 vCPUs (Intel Xeon).", "Our DFT code, r²SCAN single point with band energies (2 atoms, 7×7×7 k-mesh, bands at 4 k-points): 4 s on 4 vCPUs (Intel Xeon).", "Our DFT code, r²SCAN DFPT Γ-point phonons, permittivity and Born charges with their ground state (2 atoms, 6×6×6 k-mesh, further k-points of its own for the field's response): 11 s on 4 vCPUs (Intel Xeon).", "pydefect, finite-size charge corrections, 19 runs: 1 to 3 s each on 4 vCPUs (AMD EPYC), summing to 36 s.", "Its runs, timed or not, include those on the perfect crystal, and the semilocal search for the defect's structures."]}}